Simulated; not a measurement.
{"formula": "Mg2TiO4", "space_group": "P4_122", "property": "second-order optical susceptibility", "method": {"name": "the symmetry of the structure as r²SCAN relaxed it, within 0.03 Å", "program": "dft", "known_error": "It is exact for that structure, but the relaxation can lose a weak distortion, and can't find one that the starting structure's symmetry forbids."}, "notes": ["It is zero at low frequency, since the point group allows only d₁₄ = −d₂₅, which Kleinman's symmetry forbids there. At higher frequencies d₁₄ needn't be zero.", "The remaining notes are on the crystal's structure and ground state.", "In a wide-gap oxide of Ti, V, Nb, Ta, Mo or W, the gap in r²SCAN is typically 0 to 15% below the measured edge of absorption, by our tests."], "structure": {"cell": {"a": 5.978, "c": 8.395}, "sites": [["Mg", "4a", 0, 0.2484, 0], ["Mg", "4c", 0.2521, 0.2521, 0.375], ["Ti", "4b", 0.5, 0.2365, 0], ["O", "8d", 0.0265, 0.2627, 0.7523], ["O", "8d", 0.2607, 0.4831, 0.9834]], "relaxed_in": "r²SCAN", "starting_structure": "a calculated one from the Materials Cloud three-dimensional crystals database, as copied in the data set Massive Atomic Diversity"}, "values": {"powder_d_pm_per_V": 0.0, "largest_d_with_pump_and_harmonic_polarised_alike_pm_per_V": 0.0}, "ground_state": {"method": "r²SCAN", "program": "dft", "energy_above_hull_meV_per_atom": 5, "magnetic_order": "none"}}